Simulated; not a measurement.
{"series": "adsorption of a growth species, as the reaction changes (crystal: GaAs; face: (111)A-2×2; cover: none)", "what_changes": "the reaction", "about": "These values are gathered from the members' own records, and the series may have further members that aren't given here. A pair of members is compared in the methods that have both. The methods disagree on it if two put it in opposite orders, each by more than any stated margin, and it's otherwise too close to tell if one is within that margin. Signs are counted likewise. A percentage is null where the mean size is within the margin. Agreement between methods doesn't show that they're right.", "quantities": [{"quantity": "the adsorption energy, in eV", "methods_and_checks": ["Plane-wave PAW DFT on slabs in the DFT code, with no zero-point terms. A learned potential proposed the structures, r²SCAN+rVV10 converged them, and any other method is a single point on those. This sort of step hasn't been checked against measurements. Where 17 of our saddles' energies from the gas were set against experiments, mostly for small molecules on silicon and metals, r²SCAN+rVV10 was off by 0.38 eV on average (70% of their mean size), and too low in 16. On the same structures the error was 0.30 eV (55%) in rev-vdW-DF2, 0.28 eV (51%) in RPBE. RPBE has no dispersion term, so can put a state that dispersion binds, as it does a large adsorbed molecule, far too high. The methods' agreement is therefore also counted without it."], "members": [{"member": "As₂(g) → As₂*", "note": "Its own record lists a doubt.", "r²SCAN+rVV10": -1.12, "HSE06-D3(BJ)": -1.43, "rev-vdW-DF2": -0.91, "RPBE": -0.31}, {"member": "As₄(g) → As₄*", "r²SCAN+rVV10": -0.63, "HSE06-D3(BJ)": -0.99, "rev-vdW-DF2": -0.59, "RPBE": 0.16, "ωB97M-V": -0.72}, {"member": "GaCH₃(g) → GaCH₃*", "r²SCAN+rVV10": -1.62, "HSE06-D3(BJ)": -1.66, "rev-vdW-DF2": -1.25, "RPBE": -0.71}, {"member": "GaCl(g) → GaCl*", "r²SCAN+rVV10": -0.76, "HSE06-D3(BJ)": -0.85, "rev-vdW-DF2": -0.37, "RPBE": 0.14}, {"member": "InCH₃(g) → InCH₃*", "r²SCAN+rVV10": -1.15, "HSE06-D3(BJ)": -1.26, "rev-vdW-DF2": -0.81, "RPBE": -0.19}, {"member": "InCl(g) → InCl*", "r²SCAN+rVV10": -0.65, "HSE06-D3(BJ)": -0.83, "rev-vdW-DF2": -0.5, "RPBE": 0.0, "ωB97M-V": -0.58}, {"member": "P₂(g) → P₂*", "r²SCAN+rVV10": -0.91, "HSE06-D3(BJ)": -1.16, "rev-vdW-DF2": -0.73, "RPBE": -0.18, "ωB97M-V": -0.56}, {"member": "Sb₂(g) → Sb₂*", "r²SCAN+rVV10": -1.65, "HSE06-D3(BJ)": -2.13, "rev-vdW-DF2": -1.35, "RPBE": -0.64, "ωB97M-V": -1.33}], "agreement": {"margin": 0.03, "all methods but RPBE": {"on_each_member's_sign": {"agree": 8, "disagree": 0}, "on_each_pair's_order": {"agree": 21, "disagree": 3, "too_close_to_tell": 4}}, "all methods": {"on_each_member's_sign": {"agree": 5, "disagree": 2, "too_close_to_tell": 1}, "on_each_pair's_order": {"agree": 20, "disagree": 5, "too_close_to_tell": 3}}, "HSE06-D3(BJ) against r²SCAN+rVV10": {"on_each_member's_sign": {"agree": 8, "disagree": 0}, "on_each_pair's_order": {"agree": 23, "disagree": 1, "too_close_to_tell": 4}, "mean_difference": -0.227, "mean_absolute_difference_as_percent_of_the_mean_size": 21.4, "mean_absolute_difference_in_changes_between_members_as_percent_of_their_mean_size": 38.1}, "rev-vdW-DF2 against r²SCAN+rVV10": {"on_each_member's_sign": {"agree": 8, "disagree": 0}, "on_each_pair's_order": {"agree": 23, "disagree": 2, "too_close_to_tell": 3}, "mean_difference": 0.247, "mean_absolute_difference_as_percent_of_the_mean_size": 23.3, "mean_absolute_difference_in_changes_between_members_as_percent_of_their_mean_size": 30.8}, "ωB97M-V against r²SCAN+rVV10": {"on_each_member's_sign": {"agree": 4, "disagree": 0}, "on_each_pair's_order": {"agree": 3, "disagree": 1, "too_close_to_tell": 2}, "mean_difference": 0.162, "mean_absolute_difference_as_percent_of_the_mean_size": 21.6, "mean_absolute_difference_in_changes_between_members_as_percent_of_their_mean_size": 47.3}, "RPBE against r²SCAN+rVV10": {"on_each_member's_sign": {"agree": 5, "disagree": 2, "too_close_to_tell": 1}, "on_each_pair's_order": {"agree": 22, "disagree": 1, "too_close_to_tell": 5}, "mean_difference": 0.845, "mean_absolute_difference_as_percent_of_the_mean_size": 79.6, "mean_absolute_difference_in_changes_between_members_as_percent_of_their_mean_size": 30.8}}}]}